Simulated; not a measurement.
{"material": "amorphous Ta₅₃Zr₄₇", "nominal_atomic_percent": {"Ta": 53.0, "Zr": 47.0}, "how_its_cells_were_made": "The learned potential PET-MAD-S 1.6 cooled 6 melts of about 100 atoms (starting temperature 2500 to 2600 K) at 19 to 180 K/ps, with its pressure corrected to DFT's, to 45% of their starting temperature, and then to 300 K in a few ps. VASP, in r²SCAN at one k-point, without spin, then relaxed each glass's atoms and volume at 0 K. So fast a quench leaves more disorder than a real glass has, and the composition may really crystallise or unmix.", "cells": 6, "density": {"method": "The volume that VASP's r²SCAN gave after the learned potential's quench.", "known_error": "Against 31 measured amorphous metals it was 3% high on average, and its root-mean-square error in a change was 9%.", "g_per_cm3": 11.1}, "resistivity": {"method": "Calculated by the Kubo–Greenwood formula, in r²SCAN without spin, by our plane-wave PAW DFT code, at 500 eV on a shifted 3×3×3 mesh. The formula's delta function is broadened to a half-width of 0.1 eV at 1/e of its height. The cells' conductivities are averaged over the axes and then over the cells. The structure is VASP's relaxed one, with no thermal motion, so the temperature enters only by the Fermi function. Spin–orbit coupling, localisation beyond the cell, and a real sample's impurities, voids and surfaces are left out.", "known_error": "It narrowly missed our bar on 93 measured amorphous metals with under 40% of Mn, Fe and Co. It was about 10% low on average, and the root-mean-square error of the logarithm was 26% (32% among films), against 53% for one constant. By a split made afterwards, the 71 that are based on transition metals give 21% against 28%, with 83% of clearly different pairs in the right order, where our bar is 85%. All ten that measure over 300 µΩ cm came out at 0.4 to 0.7 of that. Only one of the 93 held nitrogen, and none was a boride or phosphide of an early transition metal.", "numerical_tests": "In tests on other cells, a 4×4×4 mesh moved seven resistivities by −2 to +7%. In PBEsol, 200 atoms moved three glasses' by about 1%, and raised a better conductor's by 19%. Our own sum on VASP's matrix elements agreed within 3% in three cells, in r²SCAN and PBEsol.", "cautions": ["Some of these results are doubtful; see the notes after them."], "at_300_k_microohm_cm": 140.0, "its_standard_error_over_the_cells": 2.0, "by_cell_microohm_cm": {"1": 146.0, "2": 137.0, "3": 145.0, "4": 142.0, "5": 135.0, "6": 137.0}, "at_other_broadenings_microohm_cm": {"0.05 eV": 141.0, "0.2 eV": 138.0, "0.4 eV": 132.0}, "notes_on_the_results": {"cautions": ["In cells 1 and 2, Bragg reflections are stronger than in most of our glasses, and such partial order can lower the resistivity.", "In cell 3, the program found no broadening at which the conductivity is level at 300 K.", "Among the checked alloys that were calculated at 100 to 200 µΩ cm, one constant did as well as this method (22%), so a small difference from another such alloy may not be real."]}}, "thermal_conductivity": {"method": "The electrons' part is from the same Kubo–Greenwood sums, in r²SCAN without spin, by our plane-wave PAW DFT code. The vibrations' part is by the harmonic theory of Allen and Feldman, in r²SCAN without spin, by our plane-wave PAW DFT code. That relaxed the atoms of cells 1 and 2 again, and found the force constants by perturbation theory, at 500 eV and Γ with the levels smeared by 0.2 eV. They were interpolated to 4×4×4 wavevectors, and the theory's delta function was given a standard deviation of 0.4 to 0.42 meV. The structure is frozen at every temperature. Anharmonicity and the long free paths of sound waves are left out.", "known_error": "It failed our check on 17 totals from laboratories, with a root-mean-square error of the logarithm of 44%, against 42% for a guess from one resistivity for all. Without one paper's three Fe–Sn films, whose values are indirect, those are 27 and 39%. By a split made afterwards, the seven non-magnetic ones, all bulk glasses of Zr or Pd, give 9 and 15%, but are too few to judge by. The electrons' part has the resistivity's error. In five non-magnetic glasses the vibrations' part was 0.4 to 0.8 of what the measured total leaves after the Wiedemann–Franz law. Only room temperature was compared.", "total_at_300_k_w_per_m_k": 5.74, "electrons_part_at_300_k_w_per_m_k": 5.25, "their_lorenz_number_v2_per_k2": 2.45e-08, "vibrations_part_at_300_k_w_per_m_k": 0.49, "total_by_temperature_w_per_m_k": {"100 K": 2.16, "150 K": 3.07, "200 K": 3.96, "250 K": 4.85, "300 K": 5.74, "400 K": 7.53, "500 K": 9.36, "600 K": 11.2}}, "thermopower": {"method": "The same Kubo–Greenwood sums, in r²SCAN without spin, by our plane-wave PAW DFT code.", "known_error": "It isn't converged in the mesh or the broadening, and halving or doubling that flipped its sign in about a third of 270 alloys. In three papers' nine glasses, eight of them based on Ca or Ga, its sign was right, and its root-mean-square error was 4 µV/K, against 6 for guessing zero. It didn't follow their changes with composition.", "at_300_k_microvolt_per_k": 2.5, "its_standard_error_over_the_cells": 0.9, "at_other_broadenings_microvolt_per_k": {"0.05 eV": 3.8, "0.2 eV": 2.7}}, "density_of_states": {"method": "Our sums over the same levels, in r²SCAN without spin, by our plane-wave PAW DFT code, each broadened by exp(−x²/s²) with s = 0.15 eV, and counting both spins.", "known_error": "It wasn't checked against measurements. A measured Sommerfeld coefficient is larger than the bare one, by the electrons' coupling to vibrations and spins.", "at_the_fermi_level_per_ev_and_atom": 1.0, "bare_sommerfeld_coefficient_mj_per_k2_and_mole_of_atoms": 2.4, "by_depth_below_the_fermi_level_per_ev_and_atom": {"0.5 eV": 1.33, "1 eV": 1.52, "1.5 eV": 1.35, "2 eV": 0.86, "2.5 eV": 0.74, "3 eV": 0.93, "3.5 eV": 0.73, "4 eV": 0.38, "4.5 eV": 0.24, "5 eV": 0.15, "5.5 eV": 0.12, "6 eV": 0.09, "6.5 eV": 0.05, "7 eV": 0.04, "7.5 eV": 0.0, "8 eV": 0.0}}, "thermodynamics": {"method": "Our harmonic sums over the modes of cells 1 and 2, in r²SCAN without spin, by our plane-wave PAW DFT code, at constant volume and with no part for electrons or spins.", "known_error": "They weren't checked against measurements. They leave out anharmonicity, expansion, the glass transition and the configurational entropy.", "heat_capacity_j_per_g_k": {"100 K": 0.136, "150 K": 0.158, "200 K": 0.167, "250 K": 0.171, "300 K": 0.174, "400 K": 0.176, "500 K": 0.178, "600 K": 0.178}, "vibrational_entropy_at_300_k_j_per_k_and_mole_of_atoms": 40.6, "zero_point_energy_mev_per_atom": 23.3}, "notes_on_the_results": {"remarks": ["1 of the 6 melts showed Bragg peaks at first, and ended amorphous only when cooled again, faster."]}, "run_times": ["r²SCAN ground state and Kubo–Greenwood sums in our DFT code, 6 runs (98 to 102 atoms): 411 to 488 s each on 16 vCPUs (AMD EPYC).", "r²SCAN relaxation, perturbation theory and Allen–Feldman sums in our DFT code, 2 runs (98 to 102 atoms): 3,770 to 3,784 s each on 16 vCPUs (AMD EPYC)."]}